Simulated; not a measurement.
{"formula": "La3Ni2Zn2Si4", "space_group": "Immm", "property": "plasma frequency and Fermi velocity", "method": {"name": "r²SCAN", "program": "The DFT code and BoltzTraP2 26.3.1", "known_error": "In our tests on 28 metals, its plasma frequencies missed the measured ones by 13% in the median and were mostly too high, most of all in the magnets Fe and FeSn, at 1.7 and 2.6 times the measured."}, "notes": ["BoltzTraP2 interpolated the bands from 1208 irreducible k-points. The sums over the Fermi surface are at 300 K, without spin–orbit coupling. The plasma frequency is Drude's, unscreened. All electrons are taken to have one mean free path λ, which isn't calculated. Correlations that make electrons heavier are left out."], "values": {"plasma_frequency_eV": 3.2, "rms_fermi_velocity_1e5_m_per_s": 3.71, "resistivity_times_mean_free_path_1e-16_ohm_m2": 20.1, "lowest_plasma_frequency_eV": 2.61, "highest_plasma_frequency_eV": 3.74, "resistivity_times_mean_free_path_along_best_axis_1e-16_ohm_m2": 14.8, "resistivity_times_mean_free_path_along_worst_axis_1e-16_ohm_m2": 33.7}, "structure": {"cell": {"a": 4.171, "b": 4.285, "c": 23.938}, "sites": [["La", "2a", 0, 0, 0], ["La", "4j", 0.5, 0, 0.1549], ["Ni", "4i", 0, 0, 0.2495], ["Zn", "4j", 0.5, 0, 0.3993], ["Si", "4i", 0, 0, 0.4503], ["Si", "4j", 0.5, 0, 0.2953]], "relaxed_in": "r²SCAN", "starting_structure": "a calculated one from the Open Quantum Materials Database"}, "ground_state": {"method": "r²SCAN", "program": "dft", "energy_above_hull_meV_per_atom": 21, "magnetic_order": "none"}, "notes_on_the_results": {"notes": ["The plasma frequency is 3.74 eV along a, 3.17 along b and 2.61 along c, with a root mean square of 3.20. On their own k-mesh, these sums have 0.55 states per eV and atom at the Fermi level.", "The resistivity times λ is 14.8 × 10⁻¹⁶ Ω m² along a, 19.3 along b and 33.7 along c, with a harmonic mean of 20.1."]}, "run_times": {"this_property": ["r²SCAN single point with band energies, 7 runs (11 atoms, 200 k-points): from 9 s (bands at 82 k-points) to 35 s (bands at 1,208 k-points) on 16 vCPUs, summing to 2.2 min.", "BoltzTraP2, band interpolation and Boltzmann transport, 4 runs (11 atoms, 7 bands): from 4 s (82 irreducible k-points) to 9 s (1,208 irreducible k-points) on 4 vCPUs (Intel Xeon), summing to 25 s.", "Together these used 37 vCPU-minutes."]}}